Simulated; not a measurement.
{"formula": "GeSbCl", "space_group": "P2/m", "property": "spin–orbit splittings at the band edges", "method": {"name": "r²SCAN with spin–orbit coupling", "program": "dft", "known_error": "In our tests on 11 semiconductors with no atom heavier than tellurium, r²SCAN's split-off energies were typically 5% under the measured ones (in Carrier and Wei, arXiv:cond-mat/0403409), while its gaps are usually too narrow, and its spin splittings have had only one test against measurement (Sakano et al., arXiv:1205.3005)."}, "notes": ["The bands, and so the gap, were made self-consistent with spin–orbit coupling, with no atom moved.", "The crystal has an inversion, which with time reversal keeps every level twofold, so no band's spins are split.", "Coordinates of k are in the reciprocal axes of the conventional cell."], "caution": "The crystal's structure or ground state is in some doubt; see the notes after the results.", "values": {"r²SCAN_gap_without_the_coupling_eV": 0.93, "r²SCAN_gap_with_the_coupling_eV": 0.85, "valence_top_at": "Γ", "conduction_bottom_at": "zone-boundary point k = (0.5, 0.5, −0.5)", "valence_spin_splitting_meV": 0, "valence_spin_splitting_coefficient_α_eV_Å": 0, "conduction_spin_splitting_meV": 0, "conduction_spin_splitting_coefficient_α_eV_Å": 0}, "structure": {"cell": {"a": 6.819, "b": 4.116, "c": 6.415, "beta": 91.61}, "sites": [["Ge", "2m", 0.1786, 0, 0.0132], ["Sb", "2n", 0.3564, 0.5, 0.8339], ["Cl", "2m", 0.227, 0, 0.3555]], "relaxed_in": "r²SCAN+rVV10", "starting_structure": "a calculated one from the Alexandria database"}, "ground_state": {"method": "r²SCAN+rVV10", "program": "dft", "energy_above_hull_meV_per_atom": 64, "magnetic_order": "none"}, "notes_on_the_results": {"notes": ["Without the coupling, neither edge is a threefold level that lies clear of the other bands, so no split-off energy is given.", "The remaining notes are on the crystal's structure and ground state.", "At its size, the gap in r²SCAN+rVV10 is typically 20 to 40% too narrow, by our tests, and can be under half the real one."]}, "run_times": {"this_property": ["r²SCAN single point, 2 runs (6 atoms): 15 s (48 k-points) and 30 s (216 k-points) on 4 vCPUs (Intel Xeon).", "r²SCAN single point with band energies (6 atoms, 128 k-points, bands at 221 k-points): 8 s on 16 vCPUs (Intel Xeon).", "r²SCAN single point with band energies, 4 runs (6 atoms, 128 k-points): from 8 s (bands at 10 k-points) to 12 s (bands at 41 k-points) on 4 vCPUs (Intel Xeon), summing to 39 s.", "r²SCAN+SOC single point with band energies (6 atoms, 90 k-points, with a search for the band edges over many further k-points): 11 s on 16 vCPUs (Intel Xeon).", "Together these used 11 vCPU-minutes."]}}